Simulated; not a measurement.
{"formula": "MgCoF6", "space_group": "R-3", "property": "band gap and magnetic moments under pressure", "method": {"name": "r²SCAN+U (U = 2.3 eV on Co), from cells of slightly less and more volume with the shape and atoms relaxed, at 0 K", "program": "dft", "known_error": "In our tests of r²SCAN on nine mostly stiff crystals without moments, the gap's dE/d ln V was on average 1.0 eV from the measured one and its dE/dP 7 meV per GPa, though a soft crystal's error per GPa can be many times that, and those tests say nothing of a magnet's slopes."}, "notes": ["The remaining notes are on the crystal's structure and ground state.", "In our tests on five chlorides and bromides, the gap in r²SCAN with a U was up to 1.5 eV too narrow. We have tested no fluoride, whose gap may be several eV too narrow.", "r²SCAN+U can choose the wrong magnetic order, or give one to a crystal that really has none."], "caution": "Some of these results are doubtful; see the notes after them.", "values": {"gap_slope_with_pressure_meV_per_GPa": -19.7, "gap_slope_with_log_volume_eV": 0.74, "least_direct_gap_slope_with_log_volume_eV": 1.15, "log_moment_slope_with_log_volume": 0.16, "hydrostatic_bulk_modulus_GPa": 37.4}, "structure": {"cell": {"a": 4.889, "c": 12.969}, "sites": [["Mg", "3a", 0, 0, 0], ["Co", "3b", 0, 0, 0.5], ["F", "18f", 0.0223, 0.382, 0.2456]], "relaxed_in": "r²SCAN+U (U = 2.3 eV on Co)", "starting_structure": "a calculated one from the Materials Project"}, "ground_state": {"method": "r²SCAN+U", "program": "dft", "energy_above_hull_meV_per_atom": 0, "band_gap_eV": 2.08, "magnetic_order": "antiferromagnetic", "kind_of_order_is_decided_in_this_method": false}, "notes_on_the_results": {"notes": ["With 2% less and more volume (steps of 0.02 in ln V), and the shape and atoms relaxed, in the same magnetic order, the pressure changes by +0.79 and −0.71 GPa, which is a bulk modulus of 37.4 GPa. Each 1% of volume changes a by 0.49% and c by 0.02%.", "The r²SCAN+U gap changes by −15 meV when squeezed and by +14 meV when stretched, so dE/d ln V is 0.74 eV and dE/dP is −19.7 meV per GPa.", "The least direct gap changes by −24 meV when squeezed and by +22 meV when stretched, so its dE/d ln V is 1.15 eV and its dE/dP is −30.8 meV per GPa.", "The integral of the spin density's size, which is 0.16 μB per atom, changes by −0.32% when squeezed and by +0.31% when stretched, so d ln m/d ln V is 0.16.", "A slope of under 1 eV in the volume is within the method's error, so even its sign is unsure.", "The remaining notes are on the crystal's structure and ground state.", "The magnetic order is undecided, since the lowest states are too close to rank with confidence.", "The gap depends on the order: in r²SCAN+U and on the same k-points, another state, with a net moment of 1.0 μB per formula unit, has a gap that is 0.16 eV narrower."]}, "run_times": {"this_property": ["r²SCAN+U relaxation in a fixed cell, 9 runs (16 atoms, 210 k-points, spin-polarised): from 20 s (1 step) to 56 s (4 steps) on 16 vCPUs (AMD EPYC), summing to 5.8 min.", "r²SCAN+U single point with band energies, 3 runs (16 atoms, 210 k-points, spin-polarised): from 21 s (bands at 74 k-points) to 44 s (bands at 73 k-points) on 16 vCPUs (AMD EPYC), summing to 88 s.", "Together these used 1.9 vCPU-hours."]}}